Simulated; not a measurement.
{"formula": "PbHfO3", "space_group": "Pbam", "property": "the electronic and static permittivities, Born charges and optical vibrations at Γ", "method": {"name": "the dielectric response, starting from the crystal as relaxed in revPBE", "program": "our DFT code", "run_in": "revPBE", "as_run": ["Our DFT code calculated the response to a field and the vibrations at Γ by perturbation theory in revPBE, for the relaxed crystal."], "by_quantity": ["birefringence: revPBE, of the electrons alone, at long wavelengths; in size", "refractive index: revPBE, of the electrons alone, at long wavelengths"], "in_general": "Perturbation theory gives the electronic permittivity and, except in most magnets, the Born charges. Where it can't take the ground state's functional, another stands in. Harmonic vibrations give the ions' part. Against measurements, r²SCAN's electronic permittivity was typically 5% off (HSE06's 2%), at worst 31% high or 66% low, and the top frequency 3%. Across 120 crystals, r²SCAN's static permittivity was typically 4% off below 20, and 21% above. Our DFT code gives the electrons' response and force constants. A repeat uses VASP. Our own scripts take slopes where runs give only forces or Berry phases, impose symmetry and sum rules, find the modes, and apply Gonze and Lee's formulas."}, "notes": ["Our DFT code calculated the response to a field and the vibrations at Γ by perturbation theory in revPBE, for the relaxed crystal."], "structure": {"cell": {"a": 5.98, "b": 11.885, "c": 8.317}, "sites": [["Pb", "4g", 0.1999, 0.1327, 0], ["Pb", "4h", 0.1928, 0.1267, 0.5], ["Hf", "8i", 0.2395, 0.3771, 0.2503], ["O", "4e", 0, 0, 0.2891], ["O", "4f", 0, 0.5, 0.2675], ["O", "4g", 0.2096, 0.8988, 0], ["O", "4h", 0.2293, 0.8479, 0.5], ["O", "8i", 0.0261, 0.241, 0.2241]], "relaxed_in": "revPBE", "starting_structure": "a measured one from the Crystallography Open Database"}, "values": {"electronic_permittivity": 5.9, "static_permittivity": 126.0, "refractive_index": 2.43, "birefringence": 0.055, "lowest_optical_vibration_at_Γ_in_cm⁻¹": 21, "highest_vibration_at_Γ_without_the_longitudinal_shift_in_cm⁻¹": 754, "highest_vibration_at_Γ_with_the_longitudinal_shift_in_cm⁻¹": 754}, "notes_on_the_results": {"notes": ["Electronic permittivity ε∞, with the ions held: 5.75 along a, 6.02 along b and 5.94 along c, with a mean of 5.90. Well below the gap and above the vibrations, the mean gives a refractive index of 2.430, and the birefringence is 0.055.", "Born charges in e, as means over directions, with their range over an element's sites: Pb +3.41 to +3.51, Hf +5.65, O −3.10 to −3.01.", "Static permittivity, with the ions free and the cell held: 48.7 along a, 184 along b and 145 along c, with a mean of 126. Of the 120 that the ions add to the mean, 37.0 comes from the vibration at 47 cm⁻¹ (kinetic energy 47% Pb, 31% O and 23% Hf) and 34.5 from that at 38 cm⁻¹ (73% Pb and 18% O). The lowest vibration that adds 0.1 or more is at 35 cm⁻¹ (74% Pb and 24% O), and adds 0.49. The polar vibrations' mean frequency, weighted by what each adds and taken over inverse squares, is 50 cm⁻¹.", "Optical vibrations at Γ, without the longitudinal shift, run from 21 to 754 cm⁻¹, and number 117. The lowest one's kinetic energy is 83% Pb and 10% O, and the highest one's 100% O. With the field that a long polar wave brings, the polar vibrations reach 732 cm⁻¹ at most, so the highest frequency is still the 754 of one that isn't polar."]}, "run_times": {"this_calculation": ["Our DFT code, revPBE DFPT Γ-point phonons, permittivity and Born charges with their ground state (40 atoms, 36 k-points, 192-point k-mesh for the field's response in a reduced basis): 54 min on 16 vCPUs (AMD EPYC)."]}}